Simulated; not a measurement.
{"material": "amorphous Ti₀.₉Mg₀.₁O₁.₉ on GaN", "family": "amorphous insulators on GaN and silicon carbide", "design": {"channel": "GaN", "host": "Ti", "guest": "Mg", "share": 0.1, "nitrogen": 0}, "what": "one cell of amorphous Ti₀.₉Mg₀.₁O₁.₉", "formula": "Mg4Ti33O70", "method": "Quenched from the melt with the learned potential PET-MAD, which also gave the vibrations, and relaxed with its cell in r²SCAN (our DFT code). The gap with vibrations is from one snapshot, so its difference from the gap at rest is noisy. A gap is at Γ. It passes over one filled level for every 20 anions, and up to as many empty ones that are spread over fewer than ten atoms. The number of empty levels that are passed over is 0 in r²SCAN, 0 in HSE06, and in dielectric-dependent PBE0 0 at rest and 1 in the snapshot. So those four gaps may not all end on the same level. With no empty level passed over in each, and the same filled ones, the gaps would be 3.38, 4.58, 5.02 and 4.77 eV. Our DFT code is version 0.2.0, and VASP is version 6.6.1, in our patched build r10. PET-MAD gives forces in two ways, as the gradient of its energy and by a quicker direct prediction, which needn't agree with it. This cell was quenched with the gradient, and the glasses in the method's own check against measurements with the direct forces. The optical permittivity is from r²SCAN in VASP.", "check_against_measurements": {"summary": "Barriers for holes were compared with 18 photoemission values from three groups, mostly of simple oxides on GaN. A change of insulator within one group's values was 0.63 eV off, against 1.03 eV for predicting no change, but among the metal oxides alone it was hardly better than predicting no change. Barriers for electrons failed the same check (1.6 eV off, no better than no change), and oxynitrides, the interface's own dipole and the other properties are unchecked.", "properties": {"barrier for holes": {"bar": "missed, with an error in a change of 0.63 eV, where 0.5 was allowed and predicting no change gives 1.03", "least_change_taken_as_resolved": "0.65 eV"}}, "failed": {"barrier for electrons": "an error in a change of 1.63 eV, against a bar of 0.50 and 1.60 for predicting no change"}}, "known_limit": "Against 12 measured cases on GaN and SiC, ten of this method's conduction edges were within about 0.8 eV, as often high as low. MgO's was about 3 eV too low, and that of an oxide of Al and Ti 1.5 eV too high. So a change in the barrier for electrons between insulators was no better than predicting none.", "caveats": ["By our own rule, a cell is partly crystallised if its cations' strongest Bragg peak is over half a perfect crystal's. Glassy ones have 0.15 to 0.4 of it, and some lie between.", "The hybrid's gaps of these glasses can miss those of real films by about 2 eV either way. Silica's is 9.9 eV against a measured 8.9 (Afanas'ev and Stesmans, 2000), and MgO's barriers on GaN are 2.3 eV for holes and 0.1 for electrons, against a measured 1.2 and 2.8 (Supardan and colleagues, 2019)."], "quench_ps": 14.7, "partly_crystallised": false, "density_g_cm3": 3.323, "optical_permittivity_zz": 4.619, "gap_ev": {"r2scan": 3.38, "hse06": 4.578, "dielectric_dependent_pbe0": 5.021, "dielectric_dependent_pbe0_with_vibrations": 4.866}, "cations": {"Mg": {"anions_around": 5.0, "median_bond_angstrom": 2.013}, "Ti": {"anions_around": 5.303, "median_bond_angstrom": 1.922}}, "largest_force_left_ev_angstrom": 0.051, "structure_from_learned_potential": {"lattice_angstrom": [[11.227, 0.0, 0.0], [0.0, 11.227, 0.0], [0.0, 0.0, 11.227]], "sites_fractional": [["Ti", 0.3617, 0.6838, 0.1539], ["Mg", 0.2479, 0.1427, 0.0709], ["Ti", 0.9422, 0.599, 0.2966], ["O", 0.8698, 0.2819, 0.0208], ["Ti", 0.4528, 0.3315, 0.0816], ["O", 0.7367, 0.8775, 0.4887], ["Ti", 0.233, 0.843, 0.8508], ["O", 0.2467, 0.8098, 0.1786], ["O", 0.332, 0.077, 0.5378], ["O", 0.96, 0.1609, 0.8155], ["O", 0.0967, 0.6829, 0.283], ["Ti", 0.2009, 0.5897, 0.3707], ["O", 0.205, 0.4637, 0.2585], ["O", 0.1286, 0.8206, 0.9714], ["O", 0.9062, 0.4631, 0.1972], ["O", 0.7937, 0.5126, 0.9604], ["O", 0.3421, 0.4317, 0.9722], ["O", 0.2522, 0.6661, 0.5095], ["Mg", 0.4304, 0.7243, 0.461], ["Ti", 0.8946, 0.2003, 0.666], ["Mg", 0.3927, 0.5888, 0.888], ["Ti", 0.0031, 0.6944, 0.7944], ["O", 0.7364, 0.2474, 0.2099], ["O", 0.6724, 0.4465, 0.6004], ["Ti", 0.6418, 0.8799, 0.6248], ["O", 0.2327, 0.6125, 0.0751], ["O", 0.9646, 0.6518, 0.1117], ["Ti", 0.3035, 0.3322, 0.3295], ["Ti", 0.7592, 0.3771, 0.4757], ["O", 0.446, 0.4415, 0.2117], ["O", 0.4759, 0.0457, 0.8056], ["Ti", 0.5953, 0.5687, 0.6683], ["O", 0.6025, 0.9459, 0.9918], ["O", 0.9908, 0.1607, 0.1723], ["O", 0.8271, 0.5472, 0.4451], ["O", 0.7056, 0.2206, 0.4542], ["Ti", 0.5952, 0.2184, 0.3126], ["O", 0.1598, 0.741, 0.7528], ["Ti", 0.8899, 0.2933, 0.2223], ["Ti", 0.0883, 0.7661, 0.1216], ["O", 0.4764, 0.6323, 0.0397], ["O", 0.5835, 0.401, 0.0091], ["O", 0.082, 0.1562, 0.6287], ["O", 0.0782, 0.4042, 0.0389], ["Ti", 0.9429, 0.508, 0.026], ["Ti", 0.5215, 0.8048, 0.9976], ["O", 0.012, 0.8933, 0.1798], ["O", 0.6633, 0.5653, 0.1638], ["O", 0.6282, 0.17, 0.9066], ["O", 0.5342, 0.2037, 0.1415], ["Ti", 0.3621, 0.3306, 0.8226], ["O", 0.8947, 0.7976, 0.8596], ["O", 0.8487, 0.0133, 0.9826], ["O", 0.0478, 0.5324, 0.4228], ["O", 0.2315, 0.2576, 0.7773], ["O", 0.9017, 0.3591, 0.6013], ["O", 0.7022, 0.9153, 0.7724], ["O", 0.6751, 0.7394, 0.9725], ["O", 0.1138, 0.1319, 0.964], ["O", 0.3728, 0.0129, 0.0578], ["Ti", 0.9881, 0.5007, 0.5764], ["O", 0.2874, 0.2918, 0.1554], ["O", 0.0923, 0.0108, 0.4189], ["Ti", 0.2181, 0.4442, 0.0913], ["Ti", 0.1763, 0.1181, 0.5008], ["Ti", 0.332, 0.9455, 0.2055], ["O", 0.1909, 0.241, 0.3965], ["O", 0.3865, 0.7821, 0.8896], ["O", 0.8633, 0.0769, 0.5685], ["O", 0.8927, 0.3196, 0.3754], ["O", 0.6363, 0.4067, 0.3582], ["O", 0.3754, 0.6408, 0.3083], ["Ti", 0.4644, 0.0078, 0.4797], ["Ti", 0.0263, 0.026, 0.269], ["Ti", 0.2913, 0.5295, 0.6004], ["Ti", 0.7462, 0.6999, 0.4483], ["O", 0.4888, 0.2819, 0.73], ["O", 0.2066, 0.9899, 0.7871], ["O", 0.851, 0.7288, 0.3254], ["O", 0.4567, 0.5967, 0.5908], ["O", 0.0162, 0.5723, 0.8929], ["O", 0.3909, 0.221, 0.9561], ["O", 0.5922, 0.0609, 0.3618], ["O", 0.5692, 0.5691, 0.83], ["O", 0.6797, 0.7049, 0.6192], ["Ti", 0.6456, 0.5604, 0.9924], ["Ti", 0.7616, 0.0505, 0.4466], ["Mg", 0.6952, 0.2647, 0.0358], ["Ti", 0.1309, 0.1324, 0.7942], ["O", 0.132, 0.4839, 0.6365], ["O", 0.4409, 0.249, 0.3622], ["O", 0.7439, 0.217, 0.7134], ["O", 0.4887, 0.8592, 0.5609], ["O", 0.3949, 0.9241, 0.3579], ["O", 0.9389, 0.6324, 0.6582], ["Ti", 0.9469, 0.1439, 0.9916], ["Ti", 0.7682, 0.8832, 0.9156], ["O", 0.6024, 0.0469, 0.5948], ["O", 0.2039, 0.0435, 0.2156], ["Ti", 0.5679, 0.5314, 0.2812], ["O", 0.8657, 0.0372, 0.3306], ["Ti", 0.4973, 0.0787, 0.9559], ["Ti", 0.593, 0.1594, 0.7409], ["O", 0.6016, 0.6661, 0.3879], ["O", 0.4641, 0.8213, 0.1492], ["O", 0.3389, 0.4847, 0.7549], ["O", 0.3001, 0.4484, 0.4599]]}, "structure_after_r2scan": {"lattice_angstrom": [[11.166, 0.133, 0.035], [0.133, 11.138, -0.311], [0.035, -0.311, 11.249]], "sites_fractional": [["Ti", 0.3625, 0.6846, 0.1601], ["Mg", 0.2522, 0.1479, 0.0636], ["Ti", 0.953, 0.6069, 0.2794], ["O", 0.8761, 0.2929, 0.019], ["Ti", 0.4564, 0.3354, 0.0826], ["O", 0.7384, 0.8739, 0.4944], ["Ti", 0.2352, 0.8209, 0.8376], ["O", 0.2492, 0.8173, 0.1552], ["O", 0.3349, 0.0941, 0.544], ["O", 0.9633, 0.1603, 0.8132], ["O", 0.0997, 0.6977, 0.2779], ["Ti", 0.1974, 0.6083, 0.3814], ["O", 0.1975, 0.4718, 0.2635], ["O", 0.1189, 0.7902, 0.9457], ["O", 0.9065, 0.4605, 0.1945], ["O", 0.7943, 0.5077, 0.9532], ["O", 0.3444, 0.4306, 0.9744], ["O", 0.2385, 0.6859, 0.5214], ["Mg", 0.4226, 0.7194, 0.4776], ["Ti", 0.8977, 0.2052, 0.6655], ["Mg", 0.3885, 0.5847, 0.8917], ["Ti", 0.0138, 0.679, 0.8161], ["O", 0.7437, 0.2362, 0.2088], ["O", 0.6472, 0.44, 0.5989], ["Ti", 0.6397, 0.8864, 0.6277], ["O", 0.2326, 0.6123, 0.0779], ["O", 0.9749, 0.6358, 0.1055], ["Ti", 0.3008, 0.3495, 0.339], ["Ti", 0.7537, 0.3774, 0.4838], ["O", 0.4418, 0.4671, 0.208], ["O", 0.4867, 0.0369, 0.8003], ["Ti", 0.5836, 0.5734, 0.6732], ["O", 0.609, 0.9457, 0.9952], ["O", 0.9897, 0.1591, 0.1672], ["O", 0.8134, 0.5485, 0.4783], ["O", 0.7086, 0.2196, 0.4525], ["Ti", 0.5975, 0.2181, 0.3109], ["O", 0.1876, 0.6905, 0.7491], ["Ti", 0.8916, 0.2936, 0.2271], ["Ti", 0.0941, 0.7536, 0.1111], ["O", 0.4761, 0.6353, 0.0394], ["O", 0.5876, 0.4003, 0.0131], ["O", 0.0833, 0.1565, 0.6258], ["O", 0.0882, 0.3875, 0.0369], ["Ti", 0.9397, 0.4781, 0.0214], ["Ti", 0.5191, 0.8084, 0.0057], ["O", 0.0153, 0.8894, 0.1642], ["O", 0.6698, 0.5723, 0.1613], ["O", 0.6349, 0.1664, 0.9082], ["O", 0.539, 0.2087, 0.1418], ["Ti", 0.3581, 0.326, 0.8243], ["O", 0.8921, 0.7794, 0.8766], ["O", 0.8529, 0.0183, 0.9787], ["O", 0.0361, 0.556, 0.4202], ["O", 0.2347, 0.2373, 0.7837], ["O", 0.8933, 0.3643, 0.6046], ["O", 0.7137, 0.9166, 0.7721], ["O", 0.6712, 0.7378, 0.9717], ["O", 0.1177, 0.1156, 0.9574], ["O", 0.3818, 0.012, 0.0529], ["Ti", 0.9758, 0.5071, 0.57], ["O", 0.2952, 0.2974, 0.1592], ["O", 0.1011, 0.0164, 0.4058], ["Ti", 0.2195, 0.443, 0.0981], ["Ti", 0.1807, 0.126, 0.4955], ["Ti", 0.3316, 0.9539, 0.1967], ["O", 0.194, 0.2532, 0.4015], ["O", 0.3873, 0.7812, 0.892], ["O", 0.8658, 0.0794, 0.5653], ["O", 0.8964, 0.3276, 0.3793], ["O", 0.6459, 0.4039, 0.3491], ["O", 0.3541, 0.6669, 0.3187], ["Ti", 0.464, 0.0148, 0.4763], ["Ti", 0.0284, 0.0246, 0.2594], ["Ti", 0.2676, 0.5501, 0.6218], ["Ti", 0.7395, 0.6948, 0.4559], ["O", 0.4904, 0.2791, 0.736], ["O", 0.1952, 0.9619, 0.7698], ["O", 0.8396, 0.7139, 0.3257], ["O", 0.4395, 0.6116, 0.6137], ["O", 0.016, 0.5452, 0.8893], ["O", 0.3953, 0.2194, 0.9578], ["O", 0.5931, 0.0601, 0.3614], ["O", 0.5642, 0.562, 0.8327], ["O", 0.6666, 0.7093, 0.624], ["Ti", 0.6469, 0.5616, 0.9909], ["Ti", 0.7624, 0.0472, 0.4444], ["Mg", 0.701, 0.263, 0.0391], ["Ti", 0.1311, 0.1155, 0.7861], ["O", 0.1246, 0.4726, 0.6217], ["O", 0.4462, 0.2668, 0.3598], ["O", 0.7471, 0.2239, 0.7183], ["O", 0.4859, 0.8693, 0.5517], ["O", 0.3814, 0.9524, 0.3518], ["O", 0.9485, 0.6369, 0.6698], ["Ti", 0.9532, 0.1437, 0.9872], ["Ti", 0.7684, 0.8821, 0.9176], ["O", 0.6086, 0.0524, 0.5944], ["O", 0.1997, 0.0511, 0.2003], ["Ti", 0.5784, 0.5302, 0.2775], ["O", 0.8678, 0.0323, 0.3271], ["Ti", 0.5048, 0.0767, 0.9513], ["Ti", 0.6, 0.1593, 0.7429], ["O", 0.592, 0.659, 0.3956], ["O", 0.4682, 0.8223, 0.1605], ["O", 0.3279, 0.4765, 0.757], ["O", 0.2979, 0.4728, 0.4628]]}, "run_times": ["r²SCAN and HSE06 on the channel's crystal in our DFT code (4 atoms): 11 s on 16 vCPUs (Intel Xeon).", "melt and quench of the insulator on the channel with PET-MAD, 10 runs (290 atoms): 891 to 1,621 s each on 16 vCPUs (AMD EPYC, Intel Xeon).", "r²SCAN relaxation of the stack in our DFT code, 10 runs (380 atoms): 381 to 941 s each on 16 vCPUs (AMD EPYC, Intel Xeon).", "melt, quench and vibrations of the glass with PET-MAD, on its energy's gradient, 6 runs (107 atoms): 3,519 to 4,189 s each on 4 vCPUs (AMD EPYC).", "r²SCAN relaxation of the glass in our DFT code, 6 runs (107 atoms): 261 to 905 s each on 16 vCPUs (AMD EPYC, Intel Xeon).", "levels of the glass in our DFT code, once with HSE06 and twice with dielectric-dependent PBE0, 6 runs (107 atoms): 332 to 819 s each on 16 vCPUs (AMD EPYC, Intel Xeon)."]}